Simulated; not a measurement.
{"formula": "KNaPb2F6", "space_group": "P2_1/c", "property": "refractive index and optical absorption", "method": {"name": "r²SCAN by independent particles, moved to HSE06's gap, without excitons, local fields, phonons or spin–orbit coupling", "program": "dft", "known_error": "In our tests on 54 crystals with direct gaps over 1.2 eV, it missed the refractive index measured below the gap by 3% on average, while Abbe numbers were about a quarter too high, and absorption near the edge was often only half the measured."}, "notes": ["If p, d or f levels of Pb form a band edge, spin–orbit coupling mixes them, which can brighten a weak or forbidden transition, though not one that parity forbids, and can shrink the spread between polarisations.", "The onsets share the error of HSE06's gap. In our tests on ten halides of Tl or Pb, HSE06 without spin–orbit coupling missed the measured gap by 0.3 eV on average, either way.", "In our tests on five halides of Tl or Pb, HSE06's gap with the coupling was 0.4 to 1.0 eV narrower than the measured one.", "The remaining notes are on the crystal's structure and ground state.", "Without spin–orbit coupling, the gap in r²SCAN of a halide of Tl or Pb is typically about 10% too narrow.", "With spin–orbit coupling a gap in r²SCAN is usually too narrow, so it needn't be nearer the real one than the gap without."], "caution": "Some of these results are doubtful; see the notes after them.", "values": {"refractive_index_at_long_wavelengths": 1.65, "electronic_permittivity": 2.73, "refractive_index_at_589_nm": 1.68, "refractive_index_at_589_nm_by_polarisation": {"at 21° from c": 1.66, "along b": 1.69, "at 14° from a": 1.69}, "birefringence_at_long_wavelengths": 0.025, "birefringence_at_589_nm": 0.027, "abbe_number": 34, "onset_of_direct_absorption_at_1_per_μm_eV": 5.92, "onset_above_band_gap_eV": 0.97, "onset_of_direct_absorption_at_10_per_μm_eV": 6.08, "direct_absorption_at_589_nm_per_μm": 0, "efficiency_of_an_ideal_solar_cell_0.5_μm_thick_by_direct_absorption_percent": 0.0}, "structure": {"cell": {"a": 6.038, "b": 6.722, "c": 10.419, "beta": 124.82}, "sites": [["K", "2a", 0, 0, 0], ["Na", "2d", 0.5, 0, 0.5], ["Pb", "4e", 0.2164, 0.0514, 0.7259], ["F", "4e", 0.138, 0.1434, 0.4815], ["F", "4e", 0.1774, 0.7452, 0.375], ["F", "4e", 0.4264, 0.1136, 0.2732]], "relaxed_in": "r²SCAN", "starting_structure": "a calculated one from the Alexandria database"}, "ground_state": {"method": "r²SCAN", "program": "dft", "energy_above_hull_meV_per_atom": 29, "magnetic_order": "none"}, "notes_on_the_results": {"notes": ["Every transition is moved up by 0.78 eV, which makes the least direct gap 4.95 eV, as in HSE06. That is also its band gap.", "The transition across r²SCAN's least direct gap, at Γ, is weak: its Kane energy 2|p|²/m is 0.05 eV, as a mean over polarisations. The first transition at that point whose mean Kane energy is 1 eV or more lies 1.16 eV higher.", "Direct absorption that is under 1 per μm, but can still matter in a thick piece, begins at the least direct gap of 4.95 eV.", "Some polarisation reaches 1 per μm at 5.82 eV, and at 5.97 eV all of them do, a spread of 0.15 eV. The first polarisation lies at 45° from a and the last at 27° from a, 73° apart.", "Up to 12 eV, the mean ε₂, smoothed by 0.1 eV, has peaks of 4.5 at 6.3 eV and 3.1 at 8.6 eV.", "Spin–orbit coupling, which is left out, narrows the least direct gap by 0.27 eV, and may move the onsets by as much."]}, "run_times": {"this_property": ["HSE06 single point with band energies (20 atoms, 18 k-points, bands at 2 k-points): 21 s on 16 vCPUs (Intel Xeon).", "r²SCAN single point with independent-particle optics (20 atoms, 54 k-points, 158 bands, k·p interpolation between the k-points): 1.8 min on 4 vCPUs (Intel Xeon).", "r²SCAN single point with independent-particle optics (20 atoms, 54 k-points, 1 k-point for the optics, 39 empty bands): 37 s on 4 vCPUs (Intel Xeon).", "Together these used 15 vCPU-minutes."]}}